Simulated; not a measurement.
{"formula": "BaP3", "space_group": "C2/m", "property": "spin–orbit splittings at the band edges", "method": {"name": "r²SCAN with spin–orbit coupling", "program": "dft", "known_error": "In our tests on 11 semiconductors with no atom heavier than tellurium, r²SCAN's split-off energies were typically 5% under the measured ones (in Carrier and Wei, arXiv:cond-mat/0403409), while its gaps are usually too narrow, and its spin splittings have had only one test against measurement (Sakano et al., arXiv:1205.3005)."}, "notes": ["The bands, and so the gap, were made self-consistent with spin–orbit coupling, with no atom moved.", "The crystal has an inversion, which with time reversal keeps every level twofold, so no band's spins are split.", "Coordinates of k are in the reciprocal axes of the conventional cell."], "caution": "The crystal's structure or ground state is in some doubt; see the notes after the results.", "structure": {"cell": {"a": 11.673, "b": 7.665, "c": 4.765, "beta": 112.65}, "sites": [["Ba", "4i", 0.173, 0, 0.314], ["P", "4i", 0.408, 0, 0.0197], ["P", "8j", 0.0839, 0.2668, 0.7095]], "relaxed_in": "r²SCAN+rVV10", "starting_structure": "a calculated one from the Materials Project"}, "values": {"r²SCAN_gap_without_the_coupling_eV": 0.79, "r²SCAN_gap_with_the_coupling_eV": 0.79, "valence_top_at": "near k = (0.22, 0, 0.4)", "conduction_bottom_at": "near k = (0.2, 0, −0.04)", "valence_spin_splitting_meV": 0, "valence_spin_splitting_coefficient_α_eV_Å": 0, "conduction_spin_splitting_meV": 0, "conduction_spin_splitting_coefficient_α_eV_Å": 0}, "ground_state": {"method": "r²SCAN+rVV10", "program": "dft", "energy_above_hull_meV_per_atom": 0, "magnetic_order": "none"}, "notes_on_the_results": {"notes": ["Without the coupling, neither edge is a threefold level that lies clear of the other bands, so no split-off energy is given.", "The remaining notes are on the crystal's structure and ground state.", "At its size, the gap in r²SCAN+rVV10 is typically 20 to 40% too narrow, by our tests, and can be under half the real one."]}, "run_times": {"this_property": ["r²SCAN single point, 2 runs (8 atoms): 2 s (45 k-points) and 5 s (192 k-points) on 4 vCPUs (AMD EPYC).", "r²SCAN single point with band energies (8 atoms, 120 k-points, bands at 188 k-points): 7 s on 16 vCPUs (Intel Xeon).", "r²SCAN single point with band energies, 3 runs (8 atoms, 120 k-points): from 4 s (bands at 30 k-points) to 7 s (bands at 17 k-points) on 4 vCPUs, summing to 15 s.", "r²SCAN+SOC single point with band energies (8 atoms, 80 k-points, with a search for the band edges): 98 s on 16 vCPUs (AMD EPYC).", "Together these used 29 vCPU-minutes."]}}